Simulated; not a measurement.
{"formula": "Hf4NbSn3", "space_group": "I4/mcm", "property": "orbital make-up of the electronic states", "method": {"name": "r²SCAN, with Löwdin's projections of the states", "program": "our DFT code", "known_error": "In our tests on 61 crystals, our DFT code and VASP agreed within 0.05 eV on a centre and 1 point on a share nine times in ten, but another choice of orbitals often changes a share by 10 to 60% of itself, and typically moves a centre by 0.1 eV, or by 0.3 for an early metal's d and 0.7 for a metal's p."}, "notes": ["Our DFT code projects the states on free atoms' orbitals, made orthogonal by Löwdin's method, and our own script averages over energy, so counts and shares are approximate.", "A shell's centre is the mean energy of the middle 80% of its filled states, over all its element's atoms, and its marks are the means around their 10% and 90% points. Its count includes its share of the bonds, so a formally empty shell has one too.", "Energies are from the Fermi level, and states are counted down to −17 eV. A shell may have gaps between its marks, so its centre is a mean and needn't be a level. Weight in a distant band can pull a mark far out, and the centre too.", "Densities of states are of both spins, and are converged to about 5%, except beside narrow peaks and in dips. Those at the Fermi level are averaged over about 0.1 eV, so beside a steep edge they take in its tail.", "The rest of the states lies in shells that aren't named, such as most elements' outer s, or in no orbital, as between the atoms. Most metals' empty p shells aren't projected on, so their neighbours' counts and shares take in part of that weight.", "These states are calculated without spin–orbit coupling, which would split Hf 5d and Sn 5p."], "values": {"filled_shells": {"Hf 5d": {"electrons_per_atom": 3.1, "centre_eV": -1.86, "lower_mark_eV": -5.7, "upper_mark_eV": -0.3}, "Nb 4d": {"electrons_per_atom": 4.3, "centre_eV": -1.79, "lower_mark_eV": -4.3, "upper_mark_eV": -0.4}, "Sn 5s": {"electrons_per_atom": 1.2, "centre_eV": -8.23, "lower_mark_eV": -10.1, "upper_mark_eV": -4.7}, "Sn 5p": {"electrons_per_atom": 3.0, "centre_eV": -3.19, "lower_mark_eV": -5.9, "upper_mark_eV": -1.5}}, "states_at_the_fermi_level_per_eV_per_atom": 0.66, "mean_states_per_eV_per_atom_in_ranges_from_the_fermi_level": {"−1.5 to 0 eV": 0.78, "−0.3 to 0 eV": 0.8, "0 to 0.3 eV": 0.45, "0 to 1.5 eV": 0.58}, "shares_at_the_fermi_level_percent": {"Hf 5d": 63, "Nb 4d": 23, "Sn 5p": 7, "Sn 5s": 1, "the rest": 7}, "states_at_the_fermi_level_per_eV_per_atom_of_its_element": {"Hf 5d": 0.84, "Nb 4d": 1.2, "Sn 5s": 0.012, "Sn 5p": 0.13}}, "structure": {"cell": {"a": 11.036, "c": 5.564}, "sites": [["Hf", "16k", 0.077, 0.2253, 0], ["Nb", "4b", 0, 0.5, 0.25], ["Sn", "4a", 0, 0, 0.25], ["Sn", "8h", 0.1627, 0.6627, 0]], "relaxed_in": "r²SCAN", "starting_structure": "a calculated one from the Alexandria database"}, "ground_state": {"method": "r²SCAN", "program": "our DFT code", "energy_above_hull_meV_per_atom": 12, "magnetic_order": "none"}, "notes_on_the_results": {"notes": ["Within 1.5 eV of the Fermi level the density of states, per eV and atom and averaged over about 0.1 eV, is highest (1.25) at −0.80 eV. It stays above half of that from −1.03 to +0.03 eV. Within 1.5 eV of the Fermi level it is lowest (0.39) at +0.20 eV."]}, "run_times": {"this_property": ["Our DFT code, r²SCAN single point with density of states (16 atoms, 7×7×7 k-mesh, 13×13×13 k-mesh for the density of states): 2.8 min on 16 vCPUs (Intel Xeon)."]}}